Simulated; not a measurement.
{"formula": "Ca2NbN3", "space_group": "Cmc2_1", "property": "relaxed structure and formation energy", "method": {"name": "r²SCAN", "program": "dft", "known_error": "On compounds other than oxides and halides in our tests, it missed measured formation enthalpies by 0.06 eV per atom and volumes by 1.6% on average. Its competing phases and elements may have used any of our builds. Put on one zero, their energies agreed within 0.13 meV per atom in nine of ten, but about one magnetic run in fifty ended in another state."}, "notes": ["The hull is built from a list of measured and predicted phases of these elements, in the same method. Most of those were relaxed by a learned potential and then loosely by DFT, which in a few left the potential's cell as it was.", "In our tests the cohesive energies of 22 transition metals missed by 0.4 eV per atom on average, and a compound carries its elements' errors in proportion.", "A label such as N1 counts that element's sites, in the structure's order.", "The formation energy is relative to fcc Ca, bcc Nb and N₂ molecules.", "The gap in r²SCAN is typically 20 to 30% too narrow, by our tests."], "caution": "Some of these results are doubtful; see the notes after them.", "structure": {"cell": {"a": 11.351, "b": 6.727, "c": 5.075}, "sites": [["Ca", "8b", 0.1645, 0.1638, 0], ["Nb", "4a", 0, 0.3402, 0.5336], ["N", "4a", 0, 0.3727, 0.9187], ["N", "8b", 0.1426, 0.191, 0.4792]], "relaxed_in": "r²SCAN", "before_relaxation": {"source": "a guess, made by putting other elements into a known structure and scaling its cell", "space_group": "Cmc2_1", "cell": {"a": 11.011, "b": 6.451, "c": 5.725}, "sites": [["Ca", "8b", 0.1696, 0.1629, 0], ["Nb", "4a", 0, 0.3314, 0.4987], ["N", "4a", 0, 0.35, 0.8749], ["N", "8b", 0.1559, 0.175, 0.3984]]}}, "values": {"formation_energy_eV_per_atom": -1.413, "energy_above_hull_meV_per_atom": 0, "cohesive_energy_eV_per_atom": 5.57, "band_gap_eV": 3.11, "gap_is_direct": false, "least_direct_gap_eV": 3.15, "density_g_per_cm3": 3.69, "volume_Å3_per_atom": 16.15, "magnetic_order": "none", "dimensions_of_bonding": 3, "is_polar": true, "nearest_neighbours_Å": {"Nb–N": 1.92, "Ca–N": 2.37}, "neighbours": {"Ca": "5 N at 2.37 to 2.66 Å [CaN₅ trigonal bipyramid]", "Nb": "4 N (2 at 1.92, 1 at 1.97 and 1 at 2.02 Å), 2 Ca at 3.24 Å and 2 Nb at 3.33 Å", "N1": "2 Nb at 1.97 and 2.02 Å (113° apart) and 2 Ca at 2.37 Å", "N2": "1 Nb at 1.92 Å and 4 Ca (2 at 2.40, 1 at 2.45 and 1 at 2.66 Å)"}, "shortest_distances_of_other_pairs_Å": {"Ca–Ca": 3.36}, "lowest_mixture_of_other_formulas": [{"formula": "Ca5NbN5", "space_group": "Pbcm", "share_of_atoms": 0.611, "formation_energy_eV_per_atom": -1.271, "structure_is_by_analogy": true}, {"formula": "CaNb2N4", "space_group": "Cmcm", "share_of_atoms": 0.389, "formation_energy_eV_per_atom": -1.25, "structure_is_by_analogy": true}], "energy_above_that_mixture_meV_per_atom": -151}, "notes_on_the_results": {"notes": ["DFT reaches this structure both by itself and after a learned potential has taken the relaxation's first steps. No distortion of lower symmetry was looked for, except any that an order of spins or orbitals brings, so the crystal may be unstable against one.", "The crystal's relaxation moved far from the starting structure.", "Through its 5 N, Ca shares edges with 4 Ca and 1 Nb, and corners with 5 Ca (Ca–N–Ca 104 to 166°) and 4 Nb. Through its 4 N, Nb shares edges with 2 Ca, and corners with 8 Ca and 2 Nb (Nb–N–Nb 113°).", "Another structure of this formula, one from our own calculations in space group Cc, lies 3 meV per atom below the crystal, which counts as a tie, and its volume is about 15% smaller.", "The relaxed crystal is itself among the listed phases, one from our own calculations.", "No moments survive from a start with parallel spins.", "The band gap is indirect, from a point near k = (0, 0.42, 0) to a point near k = (1, 0.28, 0). At their nearest, the two edges' k-points lie 0.28 Å⁻¹ apart. The least direct gap lies at a point near k = (0, 0.67, 0). Here k is in the reciprocal axes of the conventional cell."]}, "run_times": {"relaxation_and_ground_state": ["The learned potential PET-MAD, first guess at the structure, which DFT may not use (12 atoms): 11 s on 4 vCPUs (Intel Xeon).", "r²SCAN single point, 3 runs (12 atoms): from 10 s (192 k-points) to 17 s (48 k-points, spin-polarised) on 4 vCPUs, summing to 42 s.", "r²SCAN relaxation, 3 runs (12 atoms): from 6 s (36 k-points, 2 steps) to 18 s (48 k-points, 6 steps) on 4 vCPUs, summing to 40 s.", "r²SCAN single point with band energies, 2 runs (12 atoms, 48 k-points): 13 s (bands at 24 k-points) and 18 s (bands at 60 k-points) on 4 vCPUs (Intel Xeon).", "Together these used 8.3 vCPU-minutes."]}}